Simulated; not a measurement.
{"formula": "Mn3IrTe8", "space_group": "R-3m", "property": "magnetocrystalline anisotropy and orbital moments", "method": {"name": "r²SCAN with spin–orbit coupling, in the projected form, by second variation, summed by tetrahedra, without the spins' canting", "program": "dft", "known_error": "On 20 ferromagnetic metals in our tests, given their measured structures and orders, it had the measured easy direction for 16 and the anisotropy constant within a factor of two for 10, but another order can reverse its sign. r²SCAN has no unique form for spins that can tilt. On 60 random magnets with small cells, in the DFT code but with smearing, older PAW data and coarser k-meshes, the spin–orbit part in its multicollinear form, which we trust less, differed from the projected form's by a median of 21%, and had the other sign for 6."}, "notes": ["The anisotropy field is 2K/M, the magnetic hardness is √(K/μ₀M²), and the bound on the energy product is for a coercivity as large as that field.", "With so heavy an element, second variation can be a third off a self-consistent result.", "The anisotropy is for 0 K, and includes the dipolar energy. We haven't tested the orbital moments against measurements.", "An element's sites are numbered as they come in the structure.", "The remaining notes are on the crystal's structure and ground state.", "r²SCAN+rVV10 can give a metal moments that are too large, or that the real one lacks, and can choose the wrong order."], "structure": {"cell": {"a": 7.696, "c": 18.734}, "sites": [["Mn", "9d", 0.5, 0, 0.5], ["Ir", "3b", 0, 0, 0.5], ["Te", "6c", 0, 0, 0.2482], ["Te", "18h", 0.164, 0.836, 0.5809]], "relaxed_in": "r²SCAN+rVV10", "starting_structure": "a calculated one from the Alexandria database"}, "values": {"anisotropy_constant_MJ_per_m3": 1.19, "anisotropy_energy_meV_per_magnetic_atom": 0.79, "easy_axis": "c", "direction_is_clear_of_the_k_point_error": true, "anisotropy_field_T": 9.4, "magnetic_hardness_parameter": 3.84, "bound_on_the_energy_product_kJ_per_m3": 20, "spin_magnetisation_T": 0.32, "orbital_moments_μB": {"spins along c": {"Mn": 0.053, "Ir": 0.035, "Te1": 0.029, "Te2": 0.026}, "spins along a": {"Mn": 0.056, "Ir": 0.069, "Te1": 0.034, "Te2": 0.025}}}, "ground_state": {"method": "r²SCAN+rVV10", "program": "dft", "energy_above_hull_meV_per_atom": 44, "magnetic_order": "ferromagnetic"}, "notes_on_the_results": {"notes": ["Spin–orbit coupling is added to the collinear state by second variation. In r²SCAN the spin moments within atomic spheres are Mn 3.56, Ir −0.13, Te1 −0.20, Te2 −0.15 μB.", "The easy axis is c. Spins at right angles to it, along a, cost 0.79 meV per magnetic atom more, so K = 1.19 MJ/m³, to within about 0.18 from the k-points and how they are summed.", "In meV per magnetic atom, the energy along a less that along c is made of +0.91 from spin–orbit coupling in second variation with smearing, −0.09 from removing the smearing and −0.03 from the dipolar fields between the atoms (without a sample's shape). Half the change in each element's spin–orbit energy is Mn +0.10, Ir +0.27, Te +1.36. That splits what two elements cause together equally between them, and would add up to the first part if second order were exact. Here the shares add up to +1.73, which is far from it, so they are at best a rough guide to which element causes the anisotropy.", "Orbital moments are means over a site's atoms, projected on orthogonalised (Löwdin) atomic orbitals, in second variation, and positive where parallel to the atom's spin.", "The dipolar part is summed over the spin density of the run without spin–orbit coupling. It leaves out each atom's field on itself, taking an atom to be all the points that lie nearest to it.", "In its projected form, r²SCAN sees the spin density only along the direction that is being tested, so a tilt of the spins away from that direction has no exchange field. Symmetry lets the spins cant when they lie along some of these directions. The projected form leaves out the energy of that canting, which can exceed the whole anisotropy, and reverse its sign.", "By the DFT code's own check, second variation's spin–orbit part may be off even in sign, through terms of higher order in the coupling or too coarse a k-mesh.", "The finest k-mesh has 3,375 points. The directions' energies are summed on it by tetrahedra, which have no smearing but converge more slowly with the k-mesh. The density, the spin and orbital moments and the elements' shares have a Gaussian smearing of 0.1 eV. The PAW data and the cutoff, of 627 eV, are the defaults of the DFT code."]}, "run_times": {"this_property": ["r²SCAN single point (12 atoms, 5×5×5 k-mesh, spin-polarised): 57 s on 4 vCPUs (Intel Xeon).", "NumPy and SciPy, dipolar sum over the spin density: 14 s on 4 vCPUs (Intel Xeon).", "r²SCAN single point with force-theorem magnetic anisotropy, continued from the converged state, 2 runs (12 atoms, 5×5×5 k-mesh, spin-polarised): 8.7 min (10×10×10 k-mesh for the non-self-consistent bands) and 10 min (15×15×15 k-mesh for the non-self-consistent bands) on 4 vCPUs (Intel Xeon).", "Together these used 79 vCPU-minutes."]}}